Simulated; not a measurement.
{"formula": "MnTi5(PO4)6", "space_group": "P1", "property": "relaxed structure and formation energy", "method": {"name": "r²SCAN+U (U = 1.7 eV on Mn and 1.4 eV on Ti)", "program": "dft", "known_error": "On oxides and halides with a U in our tests, it missed measured formation enthalpies by 0.03 eV per atom and volumes by 1% on average. Its competing phases and elements may have used any of our builds. Put on one zero, their energies agreed within 0.13 meV per atom in nine of ten, but about one magnetic run in fifty ended in another state."}, "notes": ["A learned potential took the relaxation's first steps, and DFT finished it. No distortion of lower symmetry was looked for, except any that an order of spins or orbitals brings, so the crystal may be unstable against one.", "The hull is built from a list of measured and predicted phases of these elements, in the same method. Most of those were relaxed by a learned potential and then loosely by DFT, which in a few left the potential's cell as it was.", "The energies of the metals with a U, and of O₂, F₂ and Cl₂, each have a shift that is fitted to measured formation enthalpies.", "A label such as Ti1 counts that element's sites, in the structure's order.", "The formation energy is relative to Mn's fitted energy, Ti's fitted energy, black P (measured enthalpies usually start from red P or else from white P, which lies higher) and O₂'s fitted energy.", "Its gap is called direct or indirect in the zone of the magnetic cell, which is twice as large as the crystal's primitive cell and folds its bands.", "In our tests on oxides, the gap in r²SCAN with a U missed measured ones by 0.5 eV on average, and was about as often too wide as too narrow.", "r²SCAN+U can choose the wrong magnetic order, or give one to a crystal that really has none.", "With a U, an order of the d orbitals can distort a crystal far more than it really does."], "caution": "Some of these results are doubtful; see the notes after them.", "structure": {"cell": {"a": 8.432, "b": 8.471, "c": 8.476, "alpha": 61.53, "beta": 61.77, "gamma": 61.84}, "sites": [["Mn", "1a", 0, 0, 0], ["Ti", "1a", 0.1437, 0.1498, 0.1458], ["Ti", "1a", 0.2875, 0.2942, 0.2891], ["Ti", "1a", 0.4992, 0.5031, 0.5007], ["Ti", "1a", 0.6453, 0.6511, 0.6465], ["Ti", "1a", 0.7903, 0.7955, 0.7912], ["P", "1a", 0.1001, 0.6939, 0.3986], ["P", "1a", 0.1966, 0.6033, 0.8949], ["P", "1a", 0.3967, 0.1041, 0.6922], ["P", "1a", 0.5967, 0.8992, 0.195], ["P", "1a", 0.6914, 0.4024, 0.1026], ["P", "1a", 0.8945, 0.2003, 0.5991], ["O", "1a", 0.0319, 0.6636, 0.8245], ["O", "1a", 0.0495, 0.205, 0.4013], ["O", "1a", 0.106, 0.8878, 0.2471], ["O", "1a", 0.1309, 0.543, 0.3298], ["O", "1a", 0.18, 0.7478, 0.9589], ["O", "1a", 0.1968, 0.4067, 0.0515], ["O", "1a", 0.2474, 0.1048, 0.8875], ["O", "1a", 0.2545, 0.6259, 0.4847], ["O", "1a", 0.3278, 0.1372, 0.5399], ["O", "1a", 0.3934, 0.5714, 0.7372], ["O", "1a", 0.3986, 0.0553, 0.1966], ["O", "1a", 0.4814, 0.259, 0.6268], ["O", "1a", 0.5411, 0.3314, 0.1337], ["O", "1a", 0.553, 0.9065, 0.7154], ["O", "1a", 0.5641, 0.7417, 0.3909], ["O", "1a", 0.6243, 0.4859, 0.2573], ["O", "1a", 0.6551, 0.831, 0.0306], ["O", "1a", 0.7172, 0.5574, 0.905], ["O", "1a", 0.7371, 0.3973, 0.5678], ["O", "1a", 0.7425, 0.9644, 0.1765], ["O", "1a", 0.8244, 0.0367, 0.6554], ["O", "1a", 0.8877, 0.2528, 0.1081], ["O", "1a", 0.9019, 0.7182, 0.5542], ["O", "1a", 0.959, 0.179, 0.746]], "relaxed_in": "r²SCAN+U (U = 1.7 eV on Mn and 1.4 eV on Ti)", "before_relaxation": {"source": "a calculated one from the Materials Project", "space_group": "R3", "cell": {"a": 8.746, "c": 20.466}, "sites": [["Mn", "3a", 0, 0, 0], ["Ti", "3a", 0, 0, 0.1472], ["Ti", "3a", 0, 0, 0.2888], ["Ti", "3a", 0, 0, 0.5023], ["Ti", "3a", 0, 0, 0.6471], ["Ti", "3a", 0, 0, 0.7903], ["P", "9b", 0.0003, 0.7063, 0.3976], ["P", "9b", 0.0358, 0.3685, 0.5639], ["O", "9b", 0.0063, 0.1756, 0.5699], ["O", "9b", 0.0073, 0.2156, 0.9604], ["O", "9b", 0.0174, 0.8277, 0.0792], ["O", "9b", 0.0233, 0.8232, 0.4572], ["O", "9b", 0.1447, 0.4702, 0.5033], ["O", "9b", 0.1445, 0.6771, 0.0025], ["O", "9b", 0.1644, 0.4871, 0.8852], ["O", "9b", 0.1668, 0.684, 0.3875]]}}, "values": {"formation_energy_eV_per_atom": -2.766, "energy_above_hull_meV_per_atom": 56, "band_gap_eV": 0.88, "gap_is_direct": true, "least_direct_gap_eV": 0.88, "density_g_per_cm3": 3.23, "volume_Å3_per_atom": 12.35, "magnetic_order": "antiferromagnetic", "kind_of_order_is_decided_in_this_method": true, "net_moment_μB_per_formula_unit": 0.0, "dimensions_of_bonding": 3, "is_polar": true, "nearest_neighbours_Å": {"P–O": 1.49, "Ti–O": 1.86, "Mn–O": 2.03}, "neighbours": {"Mn": "6 O at 2.03 to 2.34 Å [MnO₆ octahedron, uneven bonds, angles 73 to 107°]", "Ti1": "6 O at 2.03 to 2.13 Å [TiO₆ octahedron, angles 77 to 102°]", "Ti2": "6 O at 1.98 to 2.15 Å [TiO₆ octahedron, angles 76 to 101°]", "Ti3": "6 O at 1.86 to 2.02 Å [TiO₆ octahedron, angles 80 to 98°]", "Ti4": "6 O at 2.18 to 2.25 Å", "Ti5": "6 O at 1.89 to 2.06 Å [TiO₆ octahedron, angles 80 to 97°]", "P1, P2, P3, P4, P5 and P6": "4 O at 1.49 to 1.57 Å", "O1, O4, O8, O9, O12, O13, O16, O17 and O21": "1 P at 1.51 to 1.54 Å and 1 Ti at 1.86 to 2.00 Å (P–O–Ti 148 to 159°)", "O2, O6, O10, O11, O14, O18, O19 and O23": "1 P at 1.55 to 1.57 Å and 2 Ti at 2.01 to 2.23 Å", "O3, O7 and O22": "1 P at 1.53 to 1.54 Å, 1 Ti at 2.03 to 2.09 Å and 1 Mn at 2.26 to 2.34 Å", "O5, O20 and O24": "1 P at 1.49 Å and 1 Mn at 2.03 to 2.04 Å (P–O–Mn 141 to 142°)", "O15": "1 P at 1.55 Å and 2 Ti at 2.00 and 2.25 Å"}, "shortest_distances_of_other_pairs_Å": {"Ti–Ti": 2.94, "Mn–Ti": 2.99}, "lowest_mixture_of_other_formulas": [{"formula": "TiPO4", "space_group": "Cmcm", "share_of_atoms": 0.667, "formation_energy_eV_per_atom": -2.883, "structure_is_from": "the Materials Project"}, {"formula": "MnTi4(PO4)6", "space_group": "R-3", "share_of_atoms": 0.194, "formation_energy_eV_per_atom": -2.8, "structure_is_from": "the Materials Project"}, {"formula": "Mn2P2O7", "space_group": "C2/m", "share_of_atoms": 0.122, "formation_energy_eV_per_atom": -2.459}, {"formula": "TiO2", "space_group": "I4_1/amd", "share_of_atoms": 0.017, "formation_energy_eV_per_atom": -3.301, "structure_is_from": "the Materials Project"}], "energy_above_that_mixture_meV_per_atom": 56}, "notes_on_the_results": {"notes": ["The crystal's structure is within 0.1 Å of space group R3.", "The crystal's relaxation began in space group R3 with 36 atoms in the primitive cell, and didn't keep that symmetry.", "Through its 6 O, Mn shares a face with 1 Ti, and corners with 6 P. Through its 6 O, Ti1 shares faces with 1 Mn and 1 Ti, and corners with 6 P. Through their 6 O, Ti2, Ti3 and Ti5 each share a face with 1 Ti, and corners with 6 P. Through its 6 O, Ti4 shares faces with 2 Ti, and corners with 6 P. Through its 4 O, each P shares corners with 1 Mn and 5 Ti.", "The TiO₂ in the mixture lies 8 meV per atom below its usual form, which is in space group P4_2/mnm (COD 9001681).", "No other structure of this formula was found to lie lower.", "Occupations of the d shells' natural orbitals, out of 1 for each spin, with U = 1.7 eV on Mn and 1.4 eV on Ti: Mn, majority 1.00 × 2, 0.99 × 3 and minority 0.08 × 2, 0.03 × 3; Ti1, majority 0.98, 0.21, 0.18, 0.10 × 2 and minority 0.18, 0.17, 0.09 × 2, 0.07; Ti2, majority 0.96, 0.20 × 2, 0.11, 0.10 and minority 0.19 × 2, 0.09 × 2, 0.06; Ti3, majority 0.27 × 2, 0.18, 0.17 × 2 and minority 0.27 × 2, 0.17 × 2, 0.16. Other sites are left out.", "The electrons with a U may settle in several states, and this is the lowest that a search found in this cell. The orbitals with a U have less symmetry than the starting structure, and the atoms were free to follow."]}, "run_times": {"relaxation_and_ground_state": ["The learned potential PET-OMat, first guess at the structure, which DFT may not use (36 atoms): 9 s on 4 vCPUs (Intel Xeon).", "r²SCAN+U single point (36 atoms, 3×3×3 k-mesh, spin-polarised): 65 s on 16 vCPUs (AMD EPYC).", "r²SCAN+U search for the lowest filling of the orbitals, 2 runs (36 atoms, spin-polarised, light settings): 14 min (9 k-points) and 14 min (8 k-points) on 4 vCPUs (AMD EPYC).", "r²SCAN+U search for the lowest filling of the orbitals (72 atoms, 4 k-points, spin-polarised, light settings): 2.0 min on 16 vCPUs (AMD EPYC).", "r²SCAN+U single point, 29 runs (spin-polarised): from 24 s (72 atoms, 12 k-points, light settings) to 5.2 min (36 atoms, 192 k-points) on 16 vCPUs, summing to 46 min.", "r²SCAN+U relaxation, 6 runs (spin-polarised): from 3.6 min (36 atoms, 108 k-points, 2 steps) to 17 min (36 atoms, 48 k-points, 23 steps) on 16 vCPUs, summing to 44 min.", "r²SCAN+U single point with band energies, 2 runs (72 atoms, 60 k-points, spin-polarised): 4.8 min (bands at 54 k-points) and 6.4 min (bands at 108 k-points) on 16 vCPUs (AMD EPYC).", "Together these used 30 vCPU-hours."]}}